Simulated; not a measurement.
{"formula": "Ba3Lu4O9", "space_group": "R3", "property": "surface energy and band edges", "of": {"face": "(0 0 0 1)", "terminations": ["Lu, with 3 O at 1.12 Å, Ba at 1.78 Å, Lu at 2.62 Å and BaO3 at 3.93 Å beneath it as cut", "Lu, with 3 O at 1.14 Å, Ba at 1.76 Å, Lu at 2.62 Å and BaO3 at 3.88 Å beneath it as cut"]}, "method": {"name": "r²SCAN on a slab", "program": "dft"}, "notes": ["The cut breaks 19.3 Lu–O (2.33 to 2.36 Å) bonds per nm², for the two new faces together.", "The slab's two sides differ, so its energy and stress are their means, and any pair of numbers is in the order of the terminations.", "The slab is bare and stoichiometric. A learned potential (PET-OMat) chose its cut.", "The remaining notes are on the crystal's structure and ground state.", "The gap in r²SCAN is typically 20 to 30% too narrow, by our tests."], "caution": "Some of these results are doubtful; see the notes after them.", "structure": {"cell": {"a": 5.999, "c": 24.866}, "sites": [["Ba", "3a", 0, 0, 0], ["Ba", "3a", 0, 0, 0.1617], ["Ba", "3a", 0, 0, 0.5829], ["Lu", "3a", 0, 0, 0.2987], ["Lu", "3a", 0, 0, 0.4234], ["Lu", "3a", 0, 0, 0.7373], ["Lu", "3a", 0, 0, 0.8623], ["O", "9b", 0.0009, 0.5413, 0.5808], ["O", "9b", 0.0137, 0.4429, 0.0247], ["O", "9b", 0.1133, 0.7645, 0.4684]], "relaxed_in": "r²SCAN", "starting_structure": "a calculated one from the Materials Project", "slab": {"atoms": 48, "thickness_A": 24.9, "surface_cell": {"a": 6.0, "b": 6.0, "gamma": 120.0}}}, "values": {"mean_surface_energy_J_per_m2": null, "ionisation_energy_eV": null, "electron_affinity_eV": null}, "ground_state": {"method": "r²SCAN", "program": "dft", "energy_above_hull_meV_per_atom": 0, "magnetic_order": "none"}, "notes_on_the_results": {"notes": ["As cut, the slab has an electric field inside, from a polar cut or from charge that passes between its sides, and it wasn't relaxed. Another termination of this face needn't have one. Such a field tilts a slab's levels, and makes its energy depend on its thickness. So its figures are unreliable, and none is given as a value."], "on_the_method": {"known_error": "None applies, since it gives no value."}}, "run_times": {"this_property": ["The learned potential PET-OMat, screening and relaxations of candidate slabs, 5 runs (at most 128 atoms): from 80 s (1 face) to 10 min (14 faces) on 16 vCPUs (AMD EPYC), summing to 20 min.", "r²SCAN single point, 26 runs: from 28 s (32 atoms, 28 k-points) to 42 min (80 atoms, 50 k-points, cell with vacuum) on 16 vCPUs, summing to 2.1 h.", "r²SCAN single point, 6 runs: from 15 s (16 atoms, 48 k-points) to 76 s (32 atoms, 6 k-points, cell with vacuum) on 4 vCPUs (AMD EPYC), summing to 2.9 min.", "r²SCAN single point (160 atoms, 25 k-points, cell with vacuum): 38 min on 32 vCPUs (AMD EPYC).", "r²SCAN relaxation in a fixed cell, 8 runs (cell with vacuum): from 2.2 min (32 atoms, 6 k-points, 6 steps) to 2.4 h (160 atoms, 4 k-points, 9 steps) on 16 vCPUs, summing to 3.8 h.", "r²SCAN single point with band energies, 4 runs (cell with vacuum): from 3.6 min (48 atoms, 12 k-points, bands at 29 k-points) to 43 min (160 atoms, 4 k-points, bands at 14 k-points) on 16 vCPUs (AMD EPYC), summing to 71 min.", "r²SCAN single point with band energies, 2 runs (16 atoms, bands at 1 k-point): 6 s (25 k-points) and 21 s (32 k-points) on 4 vCPUs (AMD EPYC).", "HSE06 single point with band energies (16 atoms, 25 k-points, bands at 2 k-points): 92 s on 16 vCPUs (Intel Xeon).", "HSE06 single point, 3 runs (6 k-points, cell with vacuum): from 12 min (32 atoms) to 39 min (48 atoms) on 16 vCPUs (AMD EPYC), summing to 71 min.", "Together these used 159 vCPU-hours.", "These runs were for 9 cuts of its faces together."]}}